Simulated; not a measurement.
{"formula": "Ti2NiCu3", "space_group": "Fddd", "property": "orbital make-up of the electronic states", "method": {"name": "r²SCAN, with Löwdin's projections of the states", "program": "our DFT code", "known_error": "In our tests on 61 crystals, our DFT code and VASP agreed within 0.05 eV on a centre and 1 point on a share nine times in ten, but another choice of orbitals often changes a share by 10 to 60% of itself, and typically moves a centre by 0.1 eV, or by 0.3 for an early metal's d and 0.7 for a metal's p."}, "notes": ["Our DFT code projects the states on free atoms' orbitals, made orthogonal by Löwdin's method, and our own script averages over energy, so counts and shares are approximate.", "A shell's centre is the mean energy of the middle 80% of its filled states, over all its element's atoms, and its marks are the means around their 10% and 90% points. Its count includes its share of the bonds, so a formally empty shell has one too.", "Energies are from the Fermi level, and states are counted down to −12 eV, or −17 for Ti 3d. A shell may have gaps between its marks, so its centre is a mean and needn't be a level. Weight in a distant band can pull a mark far out, and the centre too.", "Densities of states are of both spins, and are converged to about 5%, except beside narrow peaks and in dips. Those at the Fermi level are averaged over about 0.1 eV, so beside a steep edge they take in its tail.", "The rest of the states lies in shells that aren't named, such as most elements' outer s, or in no orbital, as between the atoms. Most metals' empty p shells aren't projected on, so their neighbours' counts and shares take in part of that weight."], "values": {"filled_shells": {"Ti 3d": {"electrons_per_atom": 3.0, "centre_eV": -2.05, "lower_mark_eV": -4.7, "upper_mark_eV": -0.3}, "Ni 3d": {"electrons_per_atom": 8.8, "centre_eV": -2.23, "lower_mark_eV": -3.7, "upper_mark_eV": -1.3}, "Cu 3d": {"electrons_per_atom": 9.7, "centre_eV": -3.58, "lower_mark_eV": -4.6, "upper_mark_eV": -2.3}}, "states_at_the_fermi_level_per_eV_per_atom": 0.28, "mean_states_per_eV_per_atom_in_ranges_from_the_fermi_level": {"−1.5 to 0 eV": 0.66, "−0.3 to 0 eV": 0.51, "0 to 0.3 eV": 0.5, "0 to 1.5 eV": 0.79}, "shares_at_the_fermi_level_percent": {"Ti 3d": 62, "Cu 3d": 9, "Ni 3d": 9, "the rest": 19}, "states_at_the_fermi_level_per_eV_per_atom_of_its_element": {"Ti 3d": 0.53, "Ni 3d": 0.16, "Cu 3d": 0.054}}, "structure": {"origin_choice": 2, "cell": {"a": 5.616, "b": 6.756, "c": 16.195}, "sites": [["Ti", "16g", 0.125, 0.125, 0.3022], ["Ni", "8a", 0.125, 0.125, 0.125], ["Cu", "8b", 0.125, 0.125, 0.625], ["Cu", "16g", 0.125, 0.125, 0.4617]], "relaxed_in": "r²SCAN", "starting_structure": "a calculated one from the Alexandria database"}, "ground_state": {"method": "r²SCAN", "program": "our DFT code", "energy_above_hull_meV_per_atom": 77, "magnetic_order": "none"}, "notes_on_the_results": {"notes": ["Within 1.5 eV of the Fermi level the density of states, per eV and atom and averaged over about 0.1 eV, is highest (1.10) at +0.75 eV. Within 1.5 eV of the Fermi level it is lowest (0.28) at the Fermi level."]}, "run_times": {"this_property": ["Our DFT code, r²SCAN single point with density of states (12 atoms, 9×9×9 k-mesh, 16×16×16 k-mesh for the density of states): 1.9 min on 16 vCPUs (Intel Xeon)."]}}